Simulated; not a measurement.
{"formula": "Y2NiPdO6", "space_group": "C2/m", "property": "band gap", "method": {"name": "HSE06, without phonons or spin–orbit coupling", "program": "dft", "known_error": "In our tests on 44 magnetic insulators of 3d metals, HSE06 missed the measured gap, mostly an edge of absorption, by 0.7 eV on average, and was usually too wide."}, "notes": ["Whether the gap is direct is judged in the zone of the magnetic cell, which is twice as large as the crystal's primitive cell and folds its bands.", "Excitations within a partly filled d shell can absorb light far below this gap.", "The remaining notes are on the crystal's structure and ground state.", "r²SCAN+U can choose the wrong magnetic order, or give one to a crystal that really has none."], "structure": {"cell": {"a": 9.554, "b": 5.359, "c": 5.436, "beta": 124.51}, "sites": [["Y", "4i", 0.2508, 0, 0.7756], ["Ni", "2a", 0, 0, 0], ["Pd", "2d", 0, 0.5, 0.5], ["O", "4i", 0.255, 0, 0.3714], ["O", "8j", 0.0709, 0.2503, 0.8202]], "relaxed_in": "r²SCAN+U (U = 2.4 eV on Ni)", "starting_structure": "a calculated one from the Alexandria database"}, "values": {"band_gap_eV": 2.93, "gap_type": "direct", "least_direct_gap_eV": 2.93, "sizes_of_the_largest_moments_within_atomic_spheres_μB": {"Ni": 1.65}}, "ground_state": {"method": "r²SCAN+U", "program": "dft", "energy_above_hull_meV_per_atom": 74, "band_gap_eV": 1.77, "magnetic_order": "antiferromagnetic"}, "notes_on_the_results": {"notes": ["The remaining notes are on the crystal's structure and ground state.", "Another structure of this formula, one from Alexandria in space group P2_1/c, lies 70 meV per atom below the crystal."]}, "run_times": {"this_property": ["HSE06 single point with band energies (20 atoms, 32 k-points, bands at 2 k-points, spin-polarised): 70 s on 16 vCPUs (AMD EPYC)."]}}